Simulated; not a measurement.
{"material": "amorphous SiO₂/largely crystalline HfO₂ with an oxide layer of 75% Ba and 25% Ta", "family": "dipole layers between amorphous silica and largely crystalline hafnia", "design": {"dopant": "Ta", "codopant": "Ba", "share": 75}, "added_cations_1e14_per_cm2": {"Ba": 5.44, "Ta": 1.81}, "method": "Learned potentials made this structure. NEP89 quenched the two films, and PET-MAD relaxed them, and then, with every mass set to 25 u, melted the middle of the stack at 5000 K, held it at 3200 K for 4.5 ps, cooled it to 1400 K in 9 ps and then to 100 K, and relaxed it. r²SCAN at 500 eV (PAW, Γ point, dipole correction) then relaxed it for up to 12 steps, towards 0.12 eV/Å. Atoms tagged 0 stayed where the potentials put them, and those tagged 2 moved as one body. The undoped stacks' and crystalline oxides' values were calculated beforehand in the DFT code, with the same PAW files. A threshold shift is the vacuum step of a blank, which is the same stack with a layer of HfO₂, less this stack's.", "check_against_measurements": "This method missed its check: for six elements, differences between mean shifts were 0.32 V off, where 0.25 was allowed and predicting no change gives 0.44. That supports a large change's direction, and not its size. The other quantities are unchecked. No measured shift was compared for Ba.", "limits": "There is no silicon channel, gate metal or fixed charge, and the layer was put at the interface by hand. The potentials have no explicit long-range electrostatics. PET-MAD's energies favour large dipoles more than r²SCAN's do, so it probably exaggerates differences between layers. The slab's free faces can set its gap. The melt's height is fixed by an assumed volume for each oxide, which the added thickness mostly repeats.", "note": "This is one small glass. Its step scatters from glass to glass by 0.6 to 1.2 V, depending on the layer, so only the mean of many is a prediction. A state's shares are as the DFT code divides it among the atoms, and another division would give other shares.", "zero_of_the_shifts": "The blank only adds HfO₂ to HfO₂, which should shift nothing, yet its vacuum step lies 0.26 ± 0.05 V from that of the stack with no layer, for an unknown cause. So the zero of these shifts is unsure by about that much, and those from the blank were mostly more negative than the measured ones.", "threshold_shift_of_all_cells_V": {"mean": -1.09, "standard_error": 0.079, "cells": 127, "mean_from_the_stack_with_no_layer": -0.825}, "r2SCAN": {"vacuum_step_hafnia_less_silica_eV": -1.197, "slab_gap_eV": 3.397, "highest_filled_state_shares": {"Si": 0.04, "O": 0.94, "Hf": 0.0, "Ba": 0.02, "Ta": 0.0}, "lowest_empty_state_shares": {"Si": 0.0, "O": 0.45, "Hf": 0.55, "Ba": 0.0, "Ta": 0.0}, "threshold_shift_V": 0.036, "largest_force_left_eV_per_angstrom": 0.128, "dopants": {"Ba": {"effective_coordination_number": 5.18, "oxygen_bond_angstrom": 2.678, "share_of_its_oxygens_on_Si": 0.56, "share_of_its_oxygens_on_Hf": 0.48}, "Ta": {"effective_coordination_number": 4.51, "oxygen_bond_angstrom": 1.915, "share_of_its_oxygens_on_Si": 0.2, "share_of_its_oxygens_on_Hf": 0.6}}, "Si_O_Si_bridges": 42, "oxygens_on_one_Si": 12, "O_O_bonds": 0}, "structure_from_the_learned_potentials": {"cell_angstrom": [10.5, 10.5, 30.0], "elements": "Si Si O O Si O Si O Si Si O O O O O O Si O O Si O O Si O O O O O Si O O O O Si O O Si Si O O Si O Si Si O O Si Si O O O O O O Si O O O O O O O Si O O Si O Si Si O O Si O O O O O O Hf O Hf O O O Hf O O O O O O O Hf O O Hf O O O Hf O Hf Hf Hf Hf O Hf O Hf Hf O Hf O O O O O Hf O O Hf Hf O O Hf Hf O O O O O O O O O Hf Hf O O O Hf O Hf Hf O O Ba O O O Ba Ba Ta O Ba Ba Ta O O O Ba O O", "tags": "0101000011100001110111100100111111100110000111000101011000111001111011102221111221112111112212221111212212212112212121122121211112111222112111121111111111111111111", "positions_angstrom": [[4.026, 0.804, 6.148], [8.956, 4.248, 10.387], [7.85, 9.579, 5.302], [8.176, 5.546, 9.892], [6.425, 9.243, 6.059], [7.815, 1.216, 8.516], [9.622, 6.257, 5.977], [5.628, 2.714, 8.795], [3.594, 8.699, 9.495], [2.655, 2.413, 10.81], [8.798, 7.503, 15.829], [0.784, 2.546, 5.457], [5.471, 4.987, 5.508], [0.204, 5.222, 5.276], [9.85, 6.064, 7.596], [4.431, 7.628, 8.508], [6.876, 2.002, 9.575], [2.252, 9.544, 9.063], [6.724, 6.075, 7.569], [5.72, 6.639, 8.82], [10.304, 4.179, 9.538], [1.26, 6.35, 9.388], [6.467, 3.084, 14.91], [9.876, 7.841, 5.63], [8.093, 5.905, 5.467], [4.692, 9.736, 10.046], [2.8, 4.302, 5.396], [1.184, 4.244, 7.469], [7.943, 4.554, 13.109], [6.362, 1.062, 10.774], [0.228, 8.444, 10.751], [1.885, 1.69, 9.561], [0.073, 8.733, 14.469], [4.613, 3.965, 9.091], [5.332, 5.284, 9.643], [3.598, 0.368, 7.681], [8.024, 10.09, 8.425], [1.386, 7.237, 10.795], [6.45, 7.381, 10.096], [4.524, 2.376, 5.992], [1.084, 0.961, 5.76], [5.212, 10.276, 5.675], [9.383, 9.387, 5.872], [7.412, 6.442, 10.998], [7.316, 2.79, 16.3], [1.64, 2.661, 11.978], [1.238, 4.073, 5.858], [2.177, 0.593, 8.47], [4.113, 4.438, 7.649], [5.046, 10.046, 12.664], [6.049, 7.687, 5.661], [2.944, 7.833, 10.718], [2.629, 0.649, 5.279], [8.432, 9.528, 9.914], [1.067, 9.902, 15.045], [6.734, 9.429, 7.662], [9.28, 9.691, 7.477], [1.032, 0.646, 7.348], [7.979, 2.975, 10.245], [3.425, 3.664, 10.119], [1.36, 6.47, 12.157], [10.432, 10.447, 5.178], [4.257, 4.004, 6.091], [2.609, 9.572, 14.73], [6.164, 4.7, 14.789], [9.192, 8.778, 11.176], [8.518, 7.384, 11.662], [0.467, 5.274, 8.49], [5.011, 0.262, 11.273], [6.877, 7.889, 14.222], [3.836, 1.413, 11.323], [6.55, 6.152, 5.974], [5.409, 9.883, 24.01], [7.874, 8.464, 22.667], [2.859, 10.007, 24.123], [7.566, 3.022, 13.583], [2.232, 10.143, 20.527], [0.079, 8.263, 22.063], [1.259, 10.269, 18.603], [10.382, 10.034, 24.166], [9.71, 1.46, 23.813], [5.844, 7.297, 16.841], [7.772, 6.52, 20.647], [10.067, 7.289, 19.16], [9.478, 4.798, 23.68], [5.792, 4.727, 19.481], [5.604, 1.825, 18.843], [2.268, 6.577, 20.439], [3.326, 3.102, 20.442], [0.038, 0.894, 22.048], [2.97, 6.664, 24.05], [7.899, 4.612, 22.496], [4.187, 1.224, 20.016], [0.474, 3.123, 23.959], [8.343, 6.49, 24.141], [6.63, 10.068, 22.44], [1.917, 6.172, 16.69], [0.788, 10.149, 16.667], [5.209, 5.265, 21.99], [1.64, 3.071, 18.96], [5.438, 1.408, 22.204], [3.482, 8.472, 20.166], [4.114, 8.346, 23.561], [1.804, 3.119, 22.434], [7.16, 6.31, 15.626], [2.626, 8.373, 22.147], [1.515, 10.07, 22.517], [8.957, 2.746, 21.675], [4.166, 1.16, 23.814], [8.795, 8.397, 20.151], [10.482, 5.22, 21.964], [9.536, 8.139, 23.718], [0.283, 6.55, 24.022], [5.189, 8.517, 21.826], [2.704, 4.911, 22.206], [0.122, 4.686, 18.909], [5.691, 1.85, 24.822], [3.98, 5.094, 20.277], [10.103, 9.911, 19.693], [8.561, 3.07, 24.522], [6.84, 6.438, 22.623], [9.252, 1.279, 20.324], [7.949, 0.98, 23.092], [4.683, 9.869, 19.445], [4.233, 5.047, 23.715], [6.473, 6.671, 18.672], [7.428, 8.43, 18.766], [0.113, 1.614, 18.699], [4.638, 6.938, 19.5], [3.39, 3.124, 23.884], [2.72, 1.296, 18.602], [8.282, 2.962, 19.238], [0.589, 0.832, 14.376], [5.462, 6.876, 23.997], [2.644, 1.255, 22.292], [1.597, 6.574, 22.452], [6.506, 3.462, 18.065], [2.195, 8.408, 18.555], [5.922, 4.403, 24.501], [0.696, 3.112, 20.745], [1.256, 6.466, 18.6], [7.798, 10.385, 20.684], [9.285, 4.356, 20.453], [6.751, 2.917, 23.582], [4.751, 4.004, 17.037], [2.741, 4.832, 18.66], [0.577, 6.079, 14.405], [5.378, 1.961, 14.829], [8.962, 9.637, 12.537], [8.156, 10.305, 15.434], [3.124, 1.712, 14.021], [5.989, 10.038, 17.062], [8.555, 8.831, 14.48], [9.203, 4.273, 12.009], [9.826, 1.568, 12.28], [9.765, 2.004, 16.296], [3.03, 4.557, 16.481], [1.75, 3.209, 16.82], [8.626, 5.362, 14.302], [2.955, 4.559, 14.676], [4.122, 7.914, 13.418], [6.884, 5.441, 12.178], [7.45, 5.33, 17.499]]}, "structure_after_r2SCAN": {"cell_angstrom": [10.5, 10.5, 30.0], "elements": "Si Si O O Si O Si O Si Si O O O O O O Si O O Si O O Si O O O O O Si O O O O Si O O Si Si O O Si O Si Si O O Si Si O O O O O O Si O O O O O O O Si O O Si O Si Si O O Si O O O O O O Hf O Hf O O O Hf O O O O O O O Hf O O Hf O O O Hf O Hf Hf Hf Hf O Hf O Hf Hf O Hf O O O O O Hf O O Hf Hf O O Hf Hf O O O O O O O O O Hf Hf O O O Hf O Hf Hf O O Ba O O O Ba Ba Ta O Ba Ba Ta O O O Ba O O", "tags": "0101000011100001110111100100111111100110000111000101011000111001111011102221111221112111112212221111212212212112212121122121211112111222112111121111111111111111111", "positions_angstrom": [[4.026, 0.804, 6.148], [8.968, 4.312, 10.419], [7.85, 9.579, 5.302], [8.253, 5.654, 9.95], [6.425, 9.243, 6.059], [7.815, 1.216, 8.516], [9.622, 6.257, 5.977], [5.628, 2.714, 8.795], [3.598, 8.667, 9.607], [2.682, 2.452, 10.741], [9.163, 7.882, 15.781], [0.784, 2.546, 5.457], [5.471, 4.987, 5.508], [0.204, 5.222, 5.276], [9.85, 6.064, 7.596], [4.433, 7.625, 8.58], [6.902, 2.036, 9.565], [2.312, 9.583, 9.138], [6.724, 6.075, 7.569], [5.745, 6.649, 8.848], [10.307, 4.198, 9.555], [1.282, 6.375, 9.322], [6.734, 3.426, 15.118], [9.876, 7.841, 5.63], [8.093, 5.905, 5.467], [4.727, 9.636, 10.228], [2.8, 4.302, 5.396], [1.184, 4.244, 7.469], [8.112, 4.768, 13.231], [6.399, 1.08, 10.757], [0.256, 8.5, 10.665], [1.859, 1.724, 9.532], [0.359, 9.296, 14.526], [4.644, 3.986, 9.08], [5.394, 5.275, 9.654], [3.598, 0.368, 7.681], [8.024, 10.09, 8.425], [1.334, 7.218, 10.753], [6.487, 7.409, 10.098], [4.524, 2.376, 5.992], [1.084, 0.961, 5.76], [5.212, 10.276, 5.675], [9.383, 9.387, 5.872], [7.481, 6.555, 11.044], [7.564, 3.192, 16.533], [1.771, 2.753, 11.977], [1.238, 4.073, 5.858], [2.177, 0.593, 8.47], [4.113, 4.438, 7.649], [5.116, 10.349, 12.793], [6.049, 7.687, 5.661], [2.89, 7.788, 10.779], [2.629, 0.649, 5.279], [8.434, 9.582, 9.917], [1.327, 10.449, 15.177], [6.734, 9.429, 7.662], [9.28, 9.691, 7.477], [1.032, 0.646, 7.348], [7.965, 3.059, 10.226], [3.43, 3.716, 10.08], [1.058, 6.396, 12.049], [10.432, 10.447, 5.178], [4.257, 4.004, 6.091], [2.877, 10.083, 14.958], [6.529, 5.035, 14.859], [9.263, 8.884, 11.145], [8.528, 7.563, 11.696], [0.467, 5.274, 8.49], [5.053, 0.311, 11.294], [7.202, 8.247, 14.235], [3.866, 1.434, 11.193], [6.55, 6.152, 5.974], [5.677, 10.658, 24.034], [8.143, 9.239, 22.691], [3.127, 10.782, 24.147], [7.815, 3.235, 13.819], [2.55, 10.932, 20.555], [0.352, 9.026, 22.093], [1.507, 11.019, 18.66], [10.65, 10.81, 24.19], [9.979, 2.235, 23.837], [6.123, 7.787, 16.748], [8.126, 7.255, 20.679], [10.363, 8.135, 19.136], [9.746, 5.573, 23.704], [6.073, 5.489, 19.536], [5.819, 2.579, 18.992], [2.556, 7.337, 20.461], [3.549, 3.881, 20.483], [0.324, 1.657, 22.079], [3.238, 7.439, 24.075], [8.167, 5.387, 22.52], [4.342, 1.963, 20.111], [0.742, 3.898, 23.984], [8.612, 7.265, 24.165], [6.898, 10.843, 22.464], [2.222, 6.958, 16.74], [0.957, 10.766, 16.759], [5.478, 6.033, 22.015], [1.861, 3.85, 18.966], [5.706, 2.183, 22.228], [3.788, 9.225, 20.191], [4.382, 9.122, 23.585], [2.072, 3.894, 22.458], [7.529, 6.708, 15.635], [2.894, 9.148, 22.171], [1.783, 10.845, 22.541], [9.284, 3.527, 21.798], [4.434, 1.935, 23.838], [9.045, 9.159, 20.145], [10.776, 5.966, 21.997], [9.804, 8.914, 23.742], [0.552, 7.325, 24.046], [5.47, 9.265, 21.856], [2.972, 5.687, 22.23], [0.393, 5.492, 18.984], [5.959, 2.626, 24.846], [4.251, 5.851, 20.3], [10.383, 10.695, 19.782], [8.829, 3.845, 24.546], [7.108, 7.214, 22.647], [9.543, 2.06, 20.391], [8.217, 1.755, 23.116], [4.957, 10.648, 19.497], [4.501, 5.822, 23.739], [6.737, 7.376, 18.605], [7.685, 9.134, 18.739], [0.348, 2.376, 18.687], [4.924, 7.695, 19.485], [3.658, 3.899, 23.908], [2.942, 2.069, 18.627], [8.542, 3.709, 19.379], [0.928, 1.366, 14.448], [5.73, 7.651, 24.021], [2.912, 2.03, 22.316], [1.865, 7.349, 22.476], [6.771, 4.138, 18.208], [2.497, 9.185, 18.603], [6.19, 5.178, 24.526], [0.953, 3.826, 20.755], [1.54, 7.262, 18.623], [8.069, 11.149, 20.702], [9.524, 5.15, 20.521], [7.019, 3.692, 23.606], [5.047, 4.704, 17.117], [3.028, 5.585, 18.666], [0.835, 6.624, 14.427], [5.589, 2.344, 15.149], [9.17, 9.805, 12.495], [8.41, 10.766, 15.357], [3.503, 1.94, 13.887], [6.309, 10.954, 17.156], [8.836, 9.261, 14.474], [9.227, 4.33, 12.032], [10.01, 1.769, 12.358], [10.108, 2.668, 16.229], [3.347, 5.329, 16.54], [1.999, 4.02, 16.777], [8.939, 5.621, 14.321], [3.429, 5.611, 14.749], [4.497, 8.26, 14.019], [7.012, 5.594, 12.283], [7.786, 5.942, 17.561]]}, "run_times": ["melt and quench of 2 cells with the learned potential PET-MAD, 64 runs (163 atoms): 2,052 to 5,131 s each on 4 vCPUs (AMD EPYC, Intel Xeon).", "r²SCAN relaxation, 128 runs (163 atoms): 124 to 1,197 s each on 16 vCPUs (AMD EPYC, Intel Xeon).", "HSE06 single point, 4 runs (163 atoms): 412 to 1,347 s each on 16 vCPUs (AMD EPYC, Intel Xeon)."]}